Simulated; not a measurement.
{"formula": "Mg2AgBi", "space_group": "P4/mmm", "property": "orbital make-up of the electronic states", "method": {"name": "r²SCAN, with Löwdin's projections of the states", "program": "our DFT code", "known_error": "In our tests on 61 crystals, our DFT code and VASP agreed within 0.05 eV on a centre and 1 point on a share nine times in ten, but another choice of orbitals often changes a share by 10 to 60% of itself, and typically moves a centre by 0.1 eV, or by 0.3 for an early metal's d and 0.7 for a metal's p."}, "notes": ["Our DFT code projects the states on free atoms' orbitals, made orthogonal by Löwdin's method, and our own script averages over energy, so counts and shares are approximate.", "A shell's centre is the mean energy of the middle 80% of its filled states, over all its element's atoms, and its marks are the means around their 10% and 90% points. Its count includes its share of the bonds, so a formally empty shell has one too.", "Energies are from the Fermi level, and states are counted down to −12 eV, or −17 for Bi 6s and Bi 6p. A shell may have gaps between its marks, so its centre is a mean and needn't be a level. Weight in a distant band can pull a mark far out, and the centre too.", "Densities of states are of both spins, and are converged to about 5%, except beside narrow peaks and in dips. Those at the Fermi level are averaged over about 0.1 eV, so beside a steep edge they take in its tail.", "These states are calculated without spin–orbit coupling, which would split Bi 6p."], "caution": "Some of these results are doubtful; see the notes after them.", "structure": {"cell": {"a": 3.435, "c": 7.573}, "sites": [["Mg", "2g", 0, 0, 0.2031], ["Ag", "1c", 0.5, 0.5, 0], ["Bi", "1d", 0.5, 0.5, 0.5]], "relaxed_in": "r²SCAN", "starting_structure": "a calculated one from the Alexandria database"}, "values": {"filled_shells": {"Ag 4d": {"electrons_per_atom": 9.9, "centre_eV": -5.47, "lower_mark_eV": -6.0, "upper_mark_eV": -4.9}, "Bi 6s": {"electrons_per_atom": 2.0, "centre_eV": -11.24, "lower_mark_eV": -12.7, "upper_mark_eV": -6.0}, "Bi 6p": {"electrons_per_atom": 4.0, "centre_eV": -3.18, "lower_mark_eV": -6.1, "upper_mark_eV": -0.8}}, "states_at_the_fermi_level_per_eV_per_atom": 0.36, "mean_states_per_eV_per_atom_in_ranges_from_the_fermi_level": {"−1.5 to 0 eV": 0.33, "−0.3 to 0 eV": 0.34, "0 to 0.3 eV": 0.37, "0 to 1.5 eV": 0.37}, "shares_at_the_fermi_level_percent": {"Bi 6p": 34, "Ag 4d": 2, "Bi 6s": 1, "the rest": 62}, "states_at_the_fermi_level_per_eV_per_atom_of_its_element": {"Ag 4d": 0.028, "Bi 6s": 0.02, "Bi 6p": 0.49}}, "ground_state": {"method": "r²SCAN", "program": "our DFT code", "energy_above_hull_meV_per_atom": 156, "magnetic_order": "none"}, "notes_on_the_results": {"notes": ["Within 1.5 eV of the Fermi level the density of states, per eV and atom and averaged over about 0.1 eV, is highest (0.52) at the upper end of that range. Within 1.5 eV of the Fermi level it is lowest (0.29) at −0.40 eV.", "The rest of the states lies in shells that aren't named, such as most elements' outer s, or in no orbital, as between the atoms. At the Fermi level it is so large that the named shells are a poor description. Most metals' empty p shells aren't projected on, so their neighbours' counts and shares take in part of that weight."]}, "run_times": {"this_property": ["Our DFT code, r²SCAN single point with density of states (4 atoms, 500 k-points, 3,249-point k-mesh for the density of states): 16 s on 4 vCPUs (AMD EPYC)."]}}